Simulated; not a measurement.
{"material": "amorphous Al₀.₇Ga₀.₃O₁.₅ on Si", "family": "amorphous insulators on silicon, germanium and other cubic channels", "design": {"channel": "Si", "host": "Al", "guest": "Ga", "share": 0.3, "nitrogen": 0}, "what": "one cell of amorphous Al₀.₇Ga₀.₃O₁.₅", "formula": "Al35Ga15O75", "method": "Quenched from the melt with the learned potential PET-MAD, which also gave the vibrations, and relaxed with its cell in r²SCAN (our DFT code). The gap with vibrations is from one snapshot, so its difference from the gap at rest is noisy. A gap is at Γ. It passes over one filled level for every 20 anions, and up to as many empty ones that are spread over fewer than ten atoms. Our DFT code is version 0.2.0, and VASP is version 6.6.1, in our patched build r10. PET-MAD gives forces in two ways, as the gradient of its energy and by a quicker direct prediction, which needn't agree with it. This cell was quenched with the gradient, and the glasses in the method's own check against measurements with the direct forces. The optical permittivity is from r²SCAN in VASP.", "check_against_measurements": {"summary": "This method failed its check, against internal photoemission from one group on 12 channels and photoemission from seven groups on silicon. Between channels, a change in the insulator's conduction edge over the channel's valence edge was 0.68 eV off (root mean square), where 0.5 was allowed and predicting no change gives 0.70. A change of insulator was 0.69 eV off for electrons, against 0.64, and 0.87 for holes, against 0.92. Without silica, both were about twice as far off as predicting no change. Against internal photoemission, the conduction edges of insulators other than silica lay 0.5 eV too low on silicon, on average, and 0.5 eV too high on germanium. Barriers for holes were 0.7 eV too high on average, and Al₂O₃'s and HfO₂'s on silicon 0.9 to 2.3 eV too high. Nine of the alloy channels weren't compared, SiGe among them. The channel's gap, which the barrier for electrons subtracts, is unchecked, as are the density, the permittivity and the bonds.", "properties": {}}, "caveats": ["By our own rule, a cell is partly crystallised if its cations' strongest Bragg peak is over half a perfect crystal's. Glassy ones have 0.15 to 0.4 of it, and some lie between.", "The hybrid's gaps of these glasses can miss those of real films by about 2 eV either way. Silica's is 9.9 eV against a measured 8.9 (Afanas'ev and Stesmans, 2000)."], "quench_ps": 13.8, "partly_crystallised": false, "density_g_cm3": 3.647, "optical_permittivity_zz": 2.887, "gap_ev": {"r2scan": 3.65, "hse06": 4.79, "dielectric_dependent_pbe0": 6.514, "dielectric_dependent_pbe0_with_vibrations": 6.054}, "cations": {"Al": {"anions_around": 4.571, "median_bond_angstrom": 1.812}, "Ga": {"anions_around": 4.533, "median_bond_angstrom": 1.9}}, "largest_force_left_ev_angstrom": 0.016, "structure_from_learned_potential": {"lattice_angstrom": [[11.344, 0.0, 0.0], [0.0, 11.344, 0.0], [0.0, 0.0, 11.344]], "sites_fractional": [["Ga", 0.4477, 0.5714, 0.8001], ["O", 0.0765, 0.1531, 0.4693], ["O", 0.7004, 0.2648, 0.008], ["O", 0.2488, 0.9011, 0.6884], ["O", 0.5215, 0.7532, 0.2509], ["O", 0.1361, 0.9324, 0.1119], ["O", 0.2162, 0.2176, 0.258], ["Ga", 0.9071, 0.7239, 0.3211], ["O", 0.0621, 0.1796, 0.1061], ["O", 0.953, 0.0917, 0.6909], ["O", 0.4305, 0.5118, 0.6433], ["O", 0.679, 0.0283, 0.014], ["O", 0.6557, 0.878, 0.8233], ["O", 0.3523, 0.4587, 0.8881], ["Al", 0.0634, 0.5451, 0.18], ["O", 0.5946, 0.6456, 0.8012], ["Al", 0.8085, 0.1489, 0.7273], ["Al", 0.8261, 0.5079, 0.1737], ["Ga", 0.047, 0.4909, 0.637], ["Ga", 0.7422, 0.9238, 0.4327], ["O", 0.4767, 0.0746, 0.6364], ["Al", 0.9352, 0.524, 0.9233], ["Ga", 0.9552, 0.2633, 0.206], ["Al", 0.4049, 0.7639, 0.3557], ["Al", 0.4428, 0.3308, 0.8559], ["Ga", 0.6253, 0.8771, 0.9793], ["Al", 0.319, 0.4009, 0.6465], ["O", 0.1568, 0.0196, 0.3178], ["O", 0.5354, 0.4273, 0.444], ["Al", 0.5567, 0.9914, 0.7537], ["Al", 0.8217, 0.318, 0.9235], ["Al", 0.4225, 0.2088, 0.0965], ["O", 0.5608, 0.4214, 0.8345], ["O", 0.9152, 0.691, 0.9262], ["Ga", 0.2205, 0.673, 0.6671], ["Ga", 0.4059, 0.35, 0.4042], ["Al", 0.9758, 0.4384, 0.394], ["O", 0.7614, 0.8072, 0.3188], ["O", 0.2549, 0.8759, 0.9263], ["O", 0.97, 0.7474, 0.1675], ["Al", 0.3278, 0.4907, 0.0379], ["O", 0.9008, 0.7148, 0.4862], ["Al", 0.6461, 0.7693, 0.6986], ["O", 0.0585, 0.7027, 0.6563], ["Ga", 0.7909, 0.6137, 0.5733], ["O", 0.4363, 0.9869, 0.8576], ["Al", 0.3548, 0.8558, 0.79], ["O", 0.8183, 0.3561, 0.1705], ["O", 0.3921, 0.628, 0.4288], ["O", 0.6979, 0.2161, 0.3331], ["Al", 0.2524, 0.9081, 0.533], ["Al", 0.2197, 0.3655, 0.2076], ["O", 0.491, 0.8505, 0.6872], ["Al", 0.0523, 0.1925, 0.6175], ["Al", 0.3323, 0.1554, 0.6305], ["O", 0.873, 0.1473, 0.9186], ["O", 0.8018, 0.2967, 0.7729], ["O", 0.2899, 0.0597, 0.5084], ["O", 0.0642, 0.3973, 0.2513], ["Al", 0.7133, 0.2359, 0.1687], ["O", 0.3235, 0.0841, 0.0915], ["O", 0.4728, 0.8676, 0.0464], ["Al", 0.6259, 0.1538, 0.9335], ["Al", 0.36, 0.968, 0.992], ["O", 0.1135, 0.066, 0.8962], ["O", 0.7854, 0.4767, 0.9217], ["O", 0.7912, 0.219, 0.5743], ["O", 0.978, 0.5491, 0.7755], ["Al", 0.6813, 0.5109, 0.8114], ["Al", 0.5121, 0.5597, 0.5159], ["O", 0.9212, 0.2875, 0.3693], ["O", 0.5946, 0.9953, 0.3927], ["O", 0.4032, 0.6192, 0.0597], ["O", 0.2072, 0.5057, 0.6742], ["O", 0.2942, 0.4402, 0.3247], ["Ga", 0.5142, 0.9477, 0.5356], ["O", 0.0825, 0.9287, 0.5506], ["O", 0.8686, 0.0322, 0.4191], ["Al", 0.9501, 0.7219, 0.7754], ["O", 0.2992, 0.2961, 0.529], ["Al", 0.0923, 0.9211, 0.9567], ["O", 0.5577, 0.1808, 0.1681], ["O", 0.3687, 0.2791, 0.7327], ["Ga", 0.1329, 0.8127, 0.2279], ["O", 0.7374, 0.4868, 0.6709], ["O", 0.0344, 0.8617, 0.8165], ["O", 0.9779, 0.3508, 0.938], ["Ga", 0.0972, 0.993, 0.7311], ["O", 0.6624, 0.1087, 0.7867], ["Al", 0.8315, 0.3651, 0.6337], ["O", 0.7048, 0.589, 0.1978], ["O", 0.1808, 0.1401, 0.6884], ["Al", 0.0305, 0.0049, 0.4185], ["O", 0.9482, 0.533, 0.0785], ["O", 0.335, 0.6962, 0.7788], ["Al", 0.8807, 0.7818, 0.0447], ["O", 0.3064, 0.7975, 0.2352], ["O", 0.1869, 0.4867, 0.0984], ["O", 0.1433, 0.6454, 0.2727], ["O", 0.2065, 0.7386, 0.5049], ["O", 0.8385, 0.1336, 0.1661], ["O", 0.3531, 0.346, 0.1081], ["O", 0.6277, 0.6612, 0.5517], ["O", 0.9992, 0.334, 0.6435], ["Al", 0.1761, 0.0817, 0.1707], ["Al", 0.0453, 0.7747, 0.5163], ["O", 0.8066, 0.7221, 0.7026], ["Al", 0.2253, 0.1487, 0.3991], ["Al", 0.8183, 0.1869, 0.4263], ["O", 0.4133, 0.1953, 0.3595], ["Al", 0.8362, 0.0501, 0.0351], ["O", 0.031, 0.8409, 0.3618], ["O", 0.9252, 0.9265, 0.0132], ["O", 0.8821, 0.4745, 0.5212], ["Ga", 0.23, 0.5774, 0.3969], ["O", 0.3926, 0.8703, 0.4625], ["O", 0.6744, 0.9005, 0.5804], ["Ga", 0.0312, 0.196, 0.9426], ["Ga", 0.5568, 0.1379, 0.3294], ["Al", 0.6699, 0.7323, 0.2157], ["O", 0.0986, 0.5062, 0.4725], ["O", 0.92, 0.5548, 0.2964], ["Al", 0.4153, 0.7492, 0.1302], ["O", 0.4782, 0.2095, 0.9473], ["O", 0.7237, 0.793, 0.0776]]}, "structure_after_r2scan": {"lattice_angstrom": [[11.112, 0.126, 0.209], [0.126, 11.192, -0.052], [0.209, -0.052, 11.685]], "sites_fractional": [["Ga", 0.4449, 0.5705, 0.7997], ["O", 0.0816, 0.1554, 0.4673], ["O", 0.7017, 0.2655, 0.0081], ["O", 0.245, 0.8975, 0.6867], ["O", 0.5227, 0.7613, 0.2522], ["O", 0.1422, 0.9329, 0.1114], ["O", 0.2146, 0.2182, 0.2566], ["Ga", 0.9121, 0.7238, 0.3235], ["O", 0.0664, 0.1827, 0.1052], ["O", 0.9491, 0.0897, 0.6855], ["O", 0.4394, 0.5107, 0.6466], ["O", 0.683, 0.0273, 0.0075], ["O", 0.6528, 0.877, 0.824], ["O", 0.3484, 0.4618, 0.8933], ["Al", 0.0569, 0.5563, 0.1815], ["O", 0.5915, 0.6463, 0.8068], ["Al", 0.7987, 0.1476, 0.7102], ["Al", 0.8214, 0.5068, 0.1734], ["Ga", 0.05, 0.491, 0.6378], ["Ga", 0.7451, 0.9226, 0.4328], ["O", 0.4751, 0.0739, 0.6395], ["Al", 0.9394, 0.5214, 0.924], ["Ga", 0.9553, 0.2636, 0.2071], ["Al", 0.4054, 0.7611, 0.3594], ["Al", 0.4397, 0.3292, 0.8564], ["Ga", 0.6298, 0.8742, 0.9773], ["Al", 0.327, 0.4023, 0.6493], ["O", 0.1635, 0.017, 0.3148], ["O", 0.5399, 0.4225, 0.4467], ["Al", 0.5524, 0.9914, 0.7554], ["Al", 0.8264, 0.3131, 0.9167], ["Al", 0.4232, 0.2082, 0.0931], ["O", 0.5616, 0.4162, 0.8321], ["O", 0.9183, 0.69, 0.9265], ["Ga", 0.2189, 0.6795, 0.6631], ["Ga", 0.4071, 0.3511, 0.4068], ["Al", 0.969, 0.439, 0.3917], ["O", 0.7641, 0.8077, 0.316], ["O", 0.2537, 0.8673, 0.9253], ["O", 0.981, 0.7387, 0.1654], ["Al", 0.3309, 0.4951, 0.0412], ["O", 0.8988, 0.7172, 0.4852], ["Al", 0.6446, 0.7667, 0.7033], ["O", 0.0536, 0.7075, 0.653], ["Ga", 0.7918, 0.6139, 0.5741], ["O", 0.4278, 0.986, 0.856], ["Al", 0.3509, 0.8548, 0.7884], ["O", 0.8153, 0.354, 0.1725], ["O", 0.3964, 0.623, 0.429], ["O", 0.6904, 0.2158, 0.3299], ["Al", 0.251, 0.9106, 0.5353], ["Al", 0.22, 0.3704, 0.2114], ["O", 0.4922, 0.8493, 0.6892], ["Al", 0.0512, 0.1912, 0.612], ["Al", 0.3312, 0.1583, 0.6289], ["O", 0.8829, 0.1495, 0.9275], ["O", 0.8029, 0.2909, 0.7698], ["O", 0.293, 0.0611, 0.5079], ["O", 0.0607, 0.4022, 0.2512], ["Al", 0.7112, 0.2345, 0.1663], ["O", 0.3241, 0.0841, 0.0877], ["O", 0.4726, 0.8681, 0.0463], ["Al", 0.6314, 0.1548, 0.9312], ["Al", 0.3556, 0.9635, 0.99], ["O", 0.1208, 0.0636, 0.8954], ["O", 0.7869, 0.4743, 0.9201], ["O", 0.7822, 0.221, 0.5699], ["O", 0.9842, 0.5503, 0.7772], ["Al", 0.6816, 0.5101, 0.8171], ["Al", 0.5155, 0.5584, 0.5174], ["O", 0.9188, 0.2848, 0.3654], ["O", 0.5936, 0.9926, 0.395], ["O", 0.41, 0.6212, 0.0645], ["O", 0.2108, 0.5099, 0.6657], ["O", 0.2924, 0.438, 0.3293], ["Ga", 0.5155, 0.9457, 0.5392], ["O", 0.0828, 0.9305, 0.5437], ["O", 0.8676, 0.0362, 0.4182], ["Al", 0.9491, 0.722, 0.7771], ["O", 0.3078, 0.2997, 0.5365], ["Al", 0.0945, 0.9185, 0.9577], ["O", 0.5554, 0.1767, 0.1675], ["O", 0.3647, 0.2797, 0.7375], ["Ga", 0.136, 0.817, 0.2306], ["O", 0.7437, 0.4918, 0.6805], ["O", 0.0324, 0.8632, 0.8189], ["O", 0.9853, 0.3528, 0.9287], ["Ga", 0.0931, 0.9961, 0.7375], ["O", 0.6605, 0.1073, 0.7856], ["Al", 0.8275, 0.3659, 0.631], ["O", 0.6949, 0.5889, 0.192], ["O", 0.1768, 0.1412, 0.6871], ["Al", 0.0326, 0.0083, 0.417], ["O", 0.9454, 0.5313, 0.0779], ["O", 0.3299, 0.6952, 0.7739], ["Al", 0.8884, 0.7761, 0.0483], ["O", 0.3066, 0.7961, 0.2429], ["O", 0.1886, 0.4972, 0.1063], ["O", 0.1365, 0.646, 0.2842], ["O", 0.2054, 0.7351, 0.5021], ["O", 0.8371, 0.1285, 0.1655], ["O", 0.3548, 0.3491, 0.1094], ["O", 0.6276, 0.6618, 0.5571], ["O", 0.9944, 0.3363, 0.6354], ["Al", 0.1783, 0.0829, 0.1714], ["Al", 0.0423, 0.7768, 0.5155], ["O", 0.8069, 0.7232, 0.7034], ["Al", 0.2355, 0.1453, 0.3925], ["Al", 0.809, 0.1911, 0.4227], ["O", 0.4058, 0.1931, 0.3594], ["Al", 0.84, 0.0495, 0.0357], ["O", 0.027, 0.8458, 0.3601], ["O", 0.933, 0.9225, 0.0185], ["O", 0.8618, 0.4682, 0.5091], ["Ga", 0.225, 0.5777, 0.4011], ["O", 0.3956, 0.864, 0.4699], ["O", 0.6784, 0.9039, 0.5794], ["Ga", 0.0406, 0.1981, 0.947], ["Ga", 0.5528, 0.1305, 0.3236], ["Al", 0.6731, 0.7364, 0.2149], ["O", 0.088, 0.5059, 0.4747], ["O", 0.9103, 0.5566, 0.2944], ["Al", 0.42, 0.7516, 0.1361], ["O", 0.479, 0.2091, 0.9469], ["O", 0.7281, 0.7952, 0.0795]]}, "run_times": ["r²SCAN and HSE06 on the channel's crystal in our DFT code (8 atoms): 26 s on 16 vCPUs (Intel Xeon).", "melt and quench of the insulator on the channel with PET-MAD, 10 runs (239 atoms): 629 to 1,143 s each on 16 vCPUs (AMD EPYC, Intel Xeon).", "r²SCAN relaxation of the stack in our DFT code, 10 runs (239 atoms): 97 to 229 s each on 16 vCPUs (Intel Xeon).", "melt, quench and vibrations of the glass with PET-MAD, on its energy's gradient, 6 runs (125 atoms): 5,572 to 5,765 s each on 4 vCPUs (AMD EPYC).", "r²SCAN relaxation of the glass in our DFT code, 6 runs (125 atoms): 160 to 303 s each on 16 vCPUs (AMD EPYC, Intel Xeon).", "levels of the glass in our DFT code, once with HSE06 and twice with dielectric-dependent PBE0, 6 runs (125 atoms): 225 to 389 s each on 16 vCPUs (AMD EPYC, Intel Xeon)."]}